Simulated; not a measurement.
{"formula": "Mo2O2(PO4)(P2O7)", "space_group": "P-1", "property": "effective masses", "method": {"name": "r²SCAN+U without spin–orbit coupling or phonons, as the bare bands' conductivity masses, averaged over each edge's carriers at 300 K", "program": "The DFT code and BoltzTraP2 26.3.1"}, "notes": ["A carrier's mass is the harmonic mean over directions.", "The distance to the next band is the least at one k-point, among the states within 0.1 eV of the edge.", "A density-of-states mass is that of one band with both spins which would hold as many carriers.", "The moments are held in their order, which a real crystal may have lost at 300 K. Another order, even of nearly the same energy, can halve or double a heavy mass.", "Values are capped at 50 mₑ. A heavier mass is only rough, and the interpolation's noise can make it far too light.", "These masses can depend strongly on the U, and with the same U two codes differed by a quarter in one of our tests. Real carriers in such a crystal may hop as small polarons, which are left out.", "Coordinates of k are in the reciprocal axes of the conventional cell.", "The remaining notes are on the crystal's structure and ground state.", "The gap in r²SCAN+U may be too narrow, but a U on Mo or W can also open a gap in a crystal that is really a metal.", "r²SCAN+U can choose the wrong magnetic order, or give one to a crystal that really has none.", "A U can give moments to a compound with one d electron that really has none, as it does the metal SrVO₃, and VO₂, whose ions really pair."], "caution": "Some of these results are doubtful; see the notes after them.", "values": {"electron_mass_mₑ": "over 50", "electron_masses_by_direction_mₑ": {"at 14° from [011]": "over 50", "at 23° from [110]": "over 50", "at 18° from [101]": "over 50"}, "electron_density_of_states_mass_mₑ": 20, "effective_density_of_conduction_states_at_300_K_per_cm3": 2.2e+21, "conduction_bottom_at": "Γ", "distance_to_the_next_conduction_band_of_its_spin_eV": 0.24, "distance_to_the_conduction_bottom_of_the_other_spin_eV": 0.02, "hole_mass_mₑ": "over 50", "hole_masses_by_direction_mₑ": {"at 15° from [101]": "over 50", "at 10° from [1−1−1]": "over 50", "at 16° from the normal to the ac plane": "over 50"}, "hole_density_of_states_mass_mₑ": 12, "effective_density_of_valence_states_at_300_K_per_cm3": 1.1e+21, "valence_top_at": "zone-boundary point k = (−0.5, 0.5, 0.5)", "distance_to_the_next_valence_band_of_its_spin_eV": 0.32, "distance_to_the_valence_top_of_the_other_spin_eV": 1.21}, "structure": {"cell": {"a": 8.903, "b": 8.862, "c": 8.999, "alpha": 106.53, "beta": 110.92, "gamma": 109.62}, "sites": [["Mo", "2i", 0.1826, 0.1651, 0.3379], ["Mo", "2i", 0.1733, 0.515, 0.8422], ["P", "2i", 0.0167, 0.7637, 0.0156], ["P", "2i", 0.4211, 0.3275, 0.7642], ["P", "2i", 0.4197, 0.5922, 0.6533], ["O", "2i", 0.0318, 0.614, 0.3426], ["O", "2i", 0.0158, 0.8953, 0.6642], ["O", "2i", 0.1021, 0.1874, 0.1066], ["O", "2i", 0.1059, 0.4101, 0.9858], ["O", "2i", 0.1367, 0.7121, 0.9429], ["O", "2i", 0.1406, 0.9134, 0.2065], ["O", "2i", 0.2664, 0.3437, 0.7967], ["O", "2i", 0.2863, 0.4379, 0.4643], ["O", "2i", 0.3064, 0.6312, 0.7425], ["O", "2i", 0.3354, 0.1779, 0.577], ["O", "2i", 0.4436, 0.6834, 0.0899], ["O", "2i", 0.4447, 0.2433, 0.3317], ["O", "2i", 0.4718, 0.484, 0.233]], "relaxed_in": "r²SCAN+U (U = 2.7 eV on Mo)", "starting_structure": "a calculated one from the Materials Project"}, "ground_state": {"method": "r²SCAN+U", "program": "dft", "energy_above_hull_meV_per_atom": 10, "magnetic_order": "ferromagnetic", "kind_of_order_is_decided_in_this_method": false}, "notes_on_the_results": {"notes": ["The conduction band comes within 0.02 eV of its bottom at the zone-boundary point k = (−0.5, 0.5, 0.5) too.", "Electrons, whose edge lies at Γ: 220 mₑ at 14° from [011], 1200 at 23° from [110] and 5000 at 18° from [101], with a harmonic mean of 540. Their band comes within 0.02 eV of that edge at the zone-boundary point k = (−0.5, 0.5, 0.5), where the gap counts as direct. Their density-of-states mass, that of one band with both spins which would hold as many carriers as all their valleys do, is 19.5 mₑ. At the edge's own wavevector, the next band of its spin lies 0.27 eV higher. Among the states within 0.1 eV of the edge, that vertical distance falls to about 0.24 eV. The other spin's edge lies about 0.02 eV higher.", "Holes, whose edge lies at the zone-boundary point k = (−0.5, 0.5, 0.5): 78 mₑ at 15° from [101], 300 at 10° from [1−1−1] and 800 at 16° from the normal to the ac plane, with a harmonic mean of 170. Their density-of-states mass, that of one band with both spins which would hold as many carriers as all their valleys do, is 12.5 mₑ. At the edge's own wavevector, the next band of its spin lies 0.33 eV lower. Among the states within 0.1 eV of the edge, that vertical distance falls to about 0.32 eV. The other spin's edge lies about 1.21 eV lower.", "The remaining notes are on the crystal's structure and ground state.", "The crystal lies 10 meV per atom above another structure of this formula, one from the Materials Project in space group P2_1/c.", "The magnetic order is undecided, since the lowest states are too close to rank with confidence.", "The gap depends on the order: in r²SCAN+U and on the same k-points, another state, with opposed spins and no net moment, has a gap that is 0.16 eV wider."], "on_the_method": {"known_error": "We have no test on magnets or on bands as narrow as its electrons' and holes', whose masses depend strongly on the functional and the U, and whose real carriers often hop as small polarons."}}, "run_times": {"this_property": ["r²SCAN+U single point with band energies, 5 runs (36 atoms, 96 k-points, spin-polarised): from 41 s (bands at 51 k-points) to 4.9 min (bands at 320 k-points) on 16 vCPUs, summing to 9.3 min.", "BoltzTraP2, band interpolation and Boltzmann transport (36 atoms, 6 bands, 51 irreducible k-points): 4 s on 4 vCPUs (Intel Xeon).", "Together these used 2.5 vCPU-hours."]}}